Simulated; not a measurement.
{"formula": "Ca2In2Ga", "space_group": "C2/m", "property": "relaxed structure and formation energy", "method": {"name": "r²SCAN", "program": "dft", "known_error": "On alloys and other crystals with few anions or none in our tests, it missed measured formation enthalpies by 0.05 eV per atom and volumes by 1.5% on average. Its competing phases and elements may have used any of our builds. Put on one zero, their energies agreed within 0.13 meV per atom in nine of ten, but about one magnetic run in fifty ended in another state."}, "notes": ["A learned potential took the relaxation's first steps, and DFT finished it. No distortion of lower symmetry was looked for, except any that an order of spins or orbitals brings, so the crystal may be unstable against one.", "The hull is built from a list of measured and predicted phases of these elements, in the same method. Most of those were relaxed by a learned potential and then loosely by DFT, which in a few left the potential's cell as it was.", "The states at the Fermi level are averaged over about 0.1 eV.", "A label such as Ca1 counts that element's sites, in the structure's order.", "The formation energy is relative to fcc Ca, tetragonal In and α-Ga.", "Our list of phases has no other structure of this formula, so none was compared."], "structure": {"cell": {"a": 11.346, "b": 4.558, "c": 11.558, "beta": 116.24}, "sites": [["Ca", "4i", 0.0028, 0, 0.3291], ["Ca", "4i", 0.1861, 0, 0.1135], ["In", "4i", 0.3485, 0, 0.4477], ["In", "4i", 0.4717, 0, 0.1135], ["Ga", "4i", 0.29, 0, 0.6682]], "relaxed_in": "r²SCAN", "before_relaxation": {"source": "a calculated one from the Alexandria database", "space_group": "C2/m", "cell": {"a": 11.409, "b": 4.602, "c": 11.593, "beta": 115.99}, "sites": [["Ca", "4i", 0.002, 0, 0.3284], ["Ca", "4i", 0.1852, 0, 0.1126], ["In", "4i", 0.349, 0, 0.4473], ["In", "4i", 0.4692, 0, 0.1126], ["Ga", "4i", 0.2897, 0, 0.6697]]}}, "values": {"formation_energy_eV_per_atom": -0.554, "energy_above_hull_meV_per_atom": 39, "cohesive_energy_eV_per_atom": 2.91, "band_gap_eV": 0.0, "states_at_fermi_level_per_eV_per_atom": 0.28, "unenhanced_sommerfeld_coefficient_mJ_per_K2_per_mol_of_atoms": 0.67, "density_g_per_cm3": 4.7, "volume_Å3_per_atom": 26.81, "magnetic_order": "none", "dimensions_of_bonding": 3, "is_polar": false, "nearest_neighbours_Å": {"In–Ga": 2.76, "Ca–In": 3.24, "Ca–Ga": 3.26}, "neighbours": {"Ca1": "3 Ga (2 at 3.26 and 1 at 3.34 Å), 7 In at 3.28 to 3.54 Å and 4 Ca (1 at 3.89, 1 at 3.98 and 2 at 4.05 Å) [1 more Ga at 3.83 Å]", "Ca2": "6 In at 3.24 to 3.47 Å, 2 Ga at 3.32 Å and 4 Ca (1 at 3.86, 1 at 3.89 and 2 at 4.05 Å)", "In1": "3 Ga (2 at 2.76 and 1 at 2.90 Å), 1 In at 3.10 Å and 6 Ca at 3.29 to 3.54 Å", "In2": "1 Ga at 2.76 Å, 1 In at 2.96 Å and 7 Ca at 3.24 to 3.34 Å", "Ga": "4 In (3 at 2.76 and 1 at 2.90 Å) and 5 Ca (2 at 3.26, 2 at 3.32 and 1 at 3.34 Å)"}, "lowest_mixture_of_other_formulas": [{"formula": "CaIn", "space_group": "I4/mmm", "share_of_atoms": 0.4, "formation_energy_eV_per_atom": -0.586, "structure_is_from": "the Materials Project"}, {"formula": "CaGa2", "space_group": "P6_3/mmc", "share_of_atoms": 0.3, "formation_energy_eV_per_atom": -0.601, "structure_is_from": "the Materials Project"}, {"formula": "CaIn2", "space_group": "P6_3/mmc", "share_of_atoms": 0.3, "formation_energy_eV_per_atom": -0.594, "structure_is_from": "the Materials Project"}], "energy_above_that_mixture_meV_per_atom": 39}, "notes_on_the_results": {"notes": ["No moments survive from a start with parallel spins.", "Its electrons could fill whole bands, but these overlap the next by at least 1.59 eV."]}, "run_times": {"relaxation_and_ground_state": ["The learned potential PET-MAD, first guess at the structure, which DFT may not use (10 atoms): 10 s on 4 vCPUs (Intel Xeon).", "r²SCAN single point, 2 runs (10 atoms): 13 s (128 k-points, light settings) and 19 s (40 k-points, spin-polarised) on 4 vCPUs (AMD EPYC).", "r²SCAN single point, 2 runs (10 atoms): 10 s (128 k-points, spin-polarised, light settings) and 13 s (384 k-points) on 16 vCPUs (AMD EPYC).", "r²SCAN relaxation (10 atoms, 180 k-points, 4 steps): 14 s on 16 vCPUs (AMD EPYC).", "r²SCAN single point with band energies (10 atoms, 200 k-points, bands at 278 k-points): 27 s on 16 vCPUs (AMD EPYC).", "Together these used 20 vCPU-minutes."]}}